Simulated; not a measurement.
{"film": "amorphous SiO₂ of low density", "guest": "Pb", "method": "Plane-wave PAW DFT in our DFT code, at Γ, in fixed periodic cells with one added atom of the guest. Many starts were proposed by a learned potential, and r²SCAN found every structure here, with a cutoff of 330 eV, coarse grids and a held total spin. Energies are single points at those structures, with a free spin and the program's search for lower electronic states, in r²SCAN, r²SCAN+rVV10 and PBEsol at 570 eV, and in HSE06 and DD-PBE0 at 510 eV. (The cutoffs are smooth, and the program's warnings quote their upper ends, 10% higher.) Another method may prefer another site, spin or path than r²SCAN's. DD-PBE0 is PBE0 with 1/ε∞ of exact exchange, here 0.51. A full shell with a wide gap was tested for a magnetic state only in r²SCAN. There is no spin–orbit coupling, and no thermal or zero-point term. A cell's highest filled and lowest empty Kohn–Sham levels are given where they lie at the guest, shifted for its images, which can put them outside the gap.", "cells": "The film is modelled by 5 periodic cells, with no surface, which were chosen from 12 for a low energy and a wide gap. Each was built from chosen groups, with no dangling bond, by Wooten, Winer and Weaire's bond switching on our own rough springs, at a chosen 1.8 g/cm³, so its chemistry is assumed, and a deposited film has more defects. The learned potential PET-MAD-S 1.6 then relaxed each, with or without a brief anneal, and kept whichever of 60 or more local disturbances lowered it, and r²SCAN+rVV10 relaxed it to zero stress. This record uses 2 of them.", "check_against_measurements": "We found no measured energy of solution or charge level to check these against. Ten ions' bonds in silica, two silicate glasses and As₂Se₃ were a mean of 3.7% from those in X-ray absorption, and mostly too long, which missed our mark of 3%. The measured ions have compensating charges nearby, which these lack, and six are in a glass of another composition.", "known_errors": "Cells scatter by a median 0.14 eV, and in 10 trials another seed's first search moved the stablest energy by a mean of 0.15 eV (each about 6% of a typical one), and at worst by 0.65 eV. In cells four times as large, 9 energies at charge +1 moved by a mean of 0.02 eV (about 1%), 16 at +2 by 0.10 eV (2%), and 10 at higher charges by 0.25 eV (5%), and at worst by 0.53 eV. About a tenth of charged sites have a potential that is centred away from the guest, and can be further off. VASP's r²SCAN, at the same structures, differed from 21 energies of solution by a mean of 0.04 eV (1.5%). A search twice as hard found a site over 0.1 eV lower for 16 of 81 charges, and ended that much higher for 3. Real films have rarer and deeper sites, and other defects, than a few small cells do, and their density may differ.", "film_alone": {"atoms_in_a_cell": {"Si": 36, "O": 72}, "density_g_per_cm3": 1.97, "r²SCAN_permittivity_at_Γ_as_a_median_of_three_cells": {"static": 3.31, "optical": 1.98}, "gap_at_Γ_eV": {"r²SCAN": 6.48, "r²SCAN+rVV10": 6.36, "PBEsol": 5.73, "HSE06": 7.53, "DD-PBE0": 10.99}}, "definitions": "An energy of solution is that of moving one atom from its own crystal (fcc Pb, relaxed in each semilocal method on a dense mesh), or from the vacuum, to the lowest site found in a cell. Any electrons go to or from the middle of that method's gap. A real contact sets another Fermi level, and each eV higher adds the charge × 1 eV, so a negative energy needn't mean that the metal dissolves. A charge is the whole cell's, and needn't be the guest's oxidation state. Its images are corrected by Kumagai and Oba's scheme. Charges from 0 to +2 were tried. A learned potential relaxed over 100 starts in a cell, in its voids and its bonds, and at each charge r²SCAN relaxed the lowest few and some others. The guest replaces no atom, so a slow reaction with the film could end lower. A charge has values only if r²SCAN leaves no loose electron, hole or spin in the film in at least half of the cells, though the film's own bonds may take up or give a pair of electrons. A level under 0 or over the gap lies in a band. Two of the film's atoms count as bonded up to 0.33 Å over their covalent radii's sum, unless both are Si, Ge, B or P and they share two or more N, O or C neighbours. A bond is listed as broken or made only if their distance also changes by over 0.5 Å, and a metal's contacts with metals, Si or Ge aren't listed.", "stablest_charge_at_mid-gap": {"r²SCAN": "+1", "r²SCAN+rVV10": "+1", "PBEsol": "+1", "HSE06": "+1", "DD-PBE0": "+1"}, "its_mean_energy_of_solution_eV": {"from_its_crystal": {"r²SCAN": 1.6, "r²SCAN+rVV10": 1.5, "PBEsol": 1.98}, "from_the_free_atom": {"r²SCAN": -1.21, "r²SCAN+rVV10": -1.6, "PBEsol": -1.37, "HSE06": -1.3, "DD-PBE0": -1.64}}, "references'_moments_μB": {"the_free_atom": 2.0}, "mean_charge_levels_over_the_valence_edge_eV": {"r²SCAN": {"+2/+1": 2.17, "+1/0": 4.07}, "r²SCAN+rVV10": {"+2/+1": 2.22, "+1/0": 4.09}, "PBEsol": {"+2/+1": 2.11, "+1/0": 3.89}, "HSE06": {"+2/+1": 2.96, "+1/0": 4.92}, "DD-PBE0": {"+2/+1": 5.01, "+1/0": 7.02}}, "methods_agree_on": {"the_stablest_charge": true, "the_sign_from_its_crystal": true, "the_sign_from_the_free_atom": true}, "by_charge": {"0": {"mean_from_its_crystal_eV": {"r²SCAN": 2.43, "r²SCAN+rVV10": 2.41, "PBEsol": 3.01}, "mean_from_the_free_atom_eV": {"r²SCAN": -0.39, "r²SCAN+rVV10": -0.69, "PBEsol": -0.34, "HSE06": -0.15, "DD-PBE0": -0.12}, "r²SCAN_lowest_sites": {"cell 1": {"from_its_crystal_eV": 2.41, "film's_bonds_changed": "none", "neighbours_Å": "none (the nearest is O at 2.85)", "guest's_Bader_charge_e": 0.08, "cell's_moment_μB": 2.0, "guest's_Hirshfeld_moment_μB": 1.69, "highest_filled_level": {"over_the_film's_valence_edge_eV": 4.66, "share_on_the_guest": 0.79}, "lowest_empty_level": {"over_the_film's_valence_edge_eV": 5.83, "share_on_the_guest": 0.64}, "atoms_within_3.6_Å_of_the_guest_xyz": "O 2.13 -0.86 1.69; O -2.33 1.58 -1.68"}, "cell 2": {"from_its_crystal_eV": 2.44, "film's_bonds_changed": "none", "neighbours_Å": "none (the nearest is O at 2.74)", "guest's_Bader_charge_e": 0.09, "cell's_moment_μB": 2.0, "guest's_Hirshfeld_moment_μB": 1.67, "highest_filled_level": {"over_the_film's_valence_edge_eV": 4.5, "share_on_the_guest": 0.81}, "lowest_empty_level": {"over_the_film's_valence_edge_eV": 5.55, "share_on_the_guest": 0.69}, "atoms_within_3.6_Å_of_the_guest_xyz": "O -2.08 -1.50 0.96"}}}, "+1": {"mean_from_its_crystal_eV": {"r²SCAN": 1.6, "r²SCAN+rVV10": 1.5, "PBEsol": 1.98}, "mean_from_the_free_atom_eV": {"r²SCAN": -1.21, "r²SCAN+rVV10": -1.6, "PBEsol": -1.37, "HSE06": -1.3, "DD-PBE0": -1.64}, "r²SCAN_lowest_sites": {"cell 1": {"from_its_crystal_eV": 1.55, "charge_correction_in_that_eV": 0.44, "film's_bonds_changed": "none", "neighbours_Å": "O 2.70", "guest's_Bader_charge_e": 0.86, "cell's_moment_μB": 1.0, "guest's_Hirshfeld_moment_μB": 0.84, "highest_filled_level": {"over_the_film's_valence_edge_eV": 2.6, "share_on_the_guest": 0.79}, "lowest_empty_level": {"over_the_film's_valence_edge_eV": 4.08, "share_on_the_guest": 0.61}, "atoms_within_3.6_Å_of_the_guest_xyz": "O -2.46 0.78 -0.79; O 1.57 -0.28 2.30; O 1.60 -1.53 -1.75; O -1.78 1.67 1.44; O 1.97 -2.21 0.68; Si -3.12 1.40 0.57; O 0.36 1.90 2.92; Si 2.68 -1.40 1.89"}, "cell 2": {"from_its_crystal_eV": 1.65, "charge_correction_in_that_eV": 0.44, "film's_bonds_changed": "none", "neighbours_Å": "O 2.69", "guest's_Bader_charge_e": 0.89, "cell's_moment_μB": 1.0, "guest's_Hirshfeld_moment_μB": 0.84, "highest_filled_level": {"over_the_film's_valence_edge_eV": 2.44, "share_on_the_guest": 0.79}, "lowest_empty_level": {"over_the_film's_valence_edge_eV": 3.8, "share_on_the_guest": 0.65}, "atoms_within_3.6_Å_of_the_guest_xyz": "O 2.24 1.32 0.69; O -1.22 2.50 0.47; O -1.14 -2.52 -0.95; O 1.41 -2.67 -0.30; O 1.00 3.14 -0.69; O -2.59 1.04 2.05; Si 0.07 -3.54 -0.55"}}}, "+2": {"mean_from_its_crystal_eV": {"r²SCAN": 2.67, "r²SCAN+rVV10": 2.46, "PBEsol": 2.73}, "mean_from_the_free_atom_eV": {"r²SCAN": -0.15, "r²SCAN+rVV10": -0.63, "PBEsol": -0.61, "HSE06": -0.49, "DD-PBE0": -1.16}, "r²SCAN_lowest_sites": {"cell 1": {"from_its_crystal_eV": 2.68, "charge_correction_in_that_eV": 1.75, "film's_bonds_changed": "none", "neighbours_Å": "O 2.40, O 2.53, O 2.63, O 2.67", "guest's_Bader_charge_e": 1.57, "cell's_moment_μB": 0, "lowest_empty_level": {"over_the_film's_valence_edge_eV": 2.62, "share_on_the_guest": 0.61}, "atoms_within_3.6_Å_of_the_guest_xyz": "O 1.51 0.69 1.73; O 1.51 -1.25 -1.59; O 1.02 -2.34 0.62; O 1.77 1.94 -0.50; O -1.20 -2.12 1.75; Si 2.30 2.00 1.06; Si 1.92 -2.63 -0.74; O -2.43 0.02 2.34; O -0.97 2.91 1.49; O -0.07 -0.52 3.45; Si -0.19 -3.29 1.29; Si -1.51 -1.14 3.02"}, "cell 2": {"from_its_crystal_eV": 2.65, "charge_correction_in_that_eV": 1.69, "film's_bonds_changed": "none", "neighbours_Å": "O 2.56, O 2.58, O 2.63, O 2.63", "guest's_Bader_charge_e": 1.57, "cell's_moment_μB": 0, "lowest_empty_level": {"over_the_film's_valence_edge_eV": 2.39, "share_on_the_guest": 0.58}, "atoms_within_3.6_Å_of_the_guest_xyz": "O 2.56 0.13 0.08; O 1.31 1.95 1.07; O -1.55 2.13 -0.05; O 1.44 -0.79 -2.06; O -0.90 -2.42 0.91; O -2.20 -0.47 2.00; O 1.59 -2.47 0.65; O -2.60 0.52 -1.65; Si 2.93 -0.60 -1.32; Si 0.46 -2.75 1.77; Si -2.41 -1.91 1.24; O 0.53 -1.60 2.92; Si 2.90 1.47 0.93; Si -2.21 2.09 -1.57; O -3.13 -1.59 -0.18"}}}}, "doubts": ["The cells are too small for a higher charge, which may be stabler."], "run_times": ["the guest's starting places, by geometry alone, 2 runs: 10 to 15 s each on 4 vCPUs (AMD EPYC 9755).", "relaxations with a learned potential, and not DFT, 12 runs (109 atoms): 4 to 22 s each on one shared H100.", "relaxations at each charge, in r²SCAN at the searches' cutoff, in our DFT code, 2 runs (109 atoms): 95 to 110 s each on one H100.", "single points in r²SCAN, then r²SCAN+rVV10, then PBEsol, with the search for lower states, in our DFT code, 8 runs (108 to 109 atoms): 68 to 953 s each on 8 vCPUs (AMD EPYC, AMD EPYC 9755, Intel Xeon).", "single points in HSE06, then DD-PBE0, with the search for lower states, in our DFT code, 2 runs (108 atoms): 13 to 14 s each on one H200.", "single points in HSE06, then DD-PBE0, with the search for lower states, in our DFT code, 6 runs (109 atoms): 14 to 38 s each on one H100.", "relaxations of the film with the guest taken out, in r²SCAN at the searches' cutoff, in our DFT code, 2 runs (108 atoms): 149 to 153 s each on 4 vCPUs (AMD EPYC 9755).", "the free atom in r²SCAN, in our DFT code (1 atoms): 520 s on 8 vCPUs (AMD EPYC).", "the free atom in r²SCAN+rVV10, in our DFT code (1 atoms): 533 s on 8 vCPUs (AMD EPYC).", "the free atom in PBEsol, in our DFT code (1 atoms): 472 s on 8 vCPUs (AMD EPYC).", "the free atom in HSE06, in our DFT code (1 atoms): 110 s on 8 vCPUs (AMD EPYC).", "the free atom in DD-PBE0, in our DFT code (1 atoms): 134 s on 8 vCPUs (AMD EPYC 9755).", "the guest's own crystal, relaxed in r²SCAN, in our DFT code (1 atoms): 16 s on 8 vCPUs (AMD EPYC).", "the guest's own crystal, relaxed in r²SCAN+rVV10, in our DFT code (1 atoms): 16 s on 8 vCPUs (AMD EPYC).", "the guest's own crystal, relaxed in PBEsol, in our DFT code (1 atoms): 12 s on 8 vCPUs (AMD EPYC)."]}